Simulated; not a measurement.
{"formula": "Ho6Ni2Sn", "space_group": "Immm", "property": "Mössbauer parameters", "of": {"nucleus": "119Sn"}, "method": {"name": "r²SCAN", "program": "our DFT code", "known_error": "In our tests its isomer shifts missed 27 measured ones by 0.12 mm/s on average, and its splittings were typically a quarter off, and too large for tin(II)."}, "notes": ["The parameters are for atoms at rest. Velocities are for the γ ray of 23.87 keV. The splitting has the sign of eQVzz, for the excited level's tabulated quadrupole moment Q of −132 mb (Stone, IAEA, INDC(NDS)-0833, 2021). A site's number counts its element's sites in the structure's order.", "The isomer shift is against CaSnO₃ or SnO₂, from the density at the nucleus by a straight line that is fitted to the measured shifts of 27 sites. How well it ranks similar crystals hasn't been tested. Any hyperfine field from the 4f moments of Ho is left out.", "Spin–orbit coupling is left out, which can move the gradients at and beside Sn. In our tests it moved some heavy elements' by next to nothing, and Bi's in Bi₂Se₃ by over half.", "The remaining notes are on the crystal's structure and ground state.", "Ho is calculated as trivalent, with its 4f electrons held in the core, so their moment and levels are left out. Its PAW file is pslibrary's, regenerated with an added f projector that was set by agreement with VASP.", "The ground state's values with spin–orbit coupling are our DFT code's without it, plus the changes that VASP finds in r²SCAN, since our DFT code can't add it with our PAW files that hold 4f electrons in the core."], "structure": {"cell": {"a": 9.222, "b": 9.633, "c": 10.031}, "sites": [["Ho", "8l", 0, 0.2939, 0.2296], ["Ho", "8m", 0.191, 0, 0.1737], ["Ho", "8n", 0.2949, 0.3189, 0], ["Ni", "4g", 0, 0.1464, 0], ["Ni", "4i", 0, 0, 0.3748], ["Sn", "2b", 0, 0.5, 0.5], ["Sn", "2d", 0.5, 0, 0.5]], "relaxed_in": "r²SCAN", "starting_structure": "a calculated one from the Materials Project"}, "values": {"sites": {"Sn1": {"isomer_shift_mm_per_s": 1.66, "quadrupole_splitting_mm_per_s": -0.46, "Vzz_1e21_V_per_m2": 5.41, "asymmetry": 0.46, "Vzz_axis": "along b"}, "Sn2": {"isomer_shift_mm_per_s": 1.92, "quadrupole_splitting_mm_per_s": -0.44, "Vzz_1e21_V_per_m2": 4.91, "asymmetry": 0.69, "Vzz_axis": "along b"}}, "mean_isomer_shift_mm_per_s": 1.79}, "ground_state": {"method": "r²SCAN", "program": "our DFT code", "energy_above_hull_meV_per_atom": 34, "magnetic_order_without_4f_moments": "none"}, "notes_on_the_results": {"notes": ["By Löwdin's projections, Sn1's valence shell holds 1.37 s and 3.33 p electrons, of which the p orbital along the axis of Vzz holds 1.09 electrons, and the two across it 1.12 each on average; Sn2's valence shell holds 1.36 s and 3.18 p electrons, of which the p orbital along the axis of Vzz holds 1.01 electrons, and the two across it 1.08 each on average. These counts move charge from anions to cations, so they compare only between sites with like neighbours, and to about 0.03 electron. In our tests an imbalance of under 0.2 electron followed the gradient poorly. In a few test crystals an s electron was worth about +3.6 mm/s of shift, and a p electron −0.4."]}, "run_times": {"this_property": ["Our DFT code, r²SCAN single point with electric field gradients, 2 runs (18 atoms): 30 s (6×6×6 k-mesh) and 58 s (500 k-points) on 16 vCPUs (AMD EPYC).", "Our DFT code, r²SCAN single point (18 atoms, 6×6×6 k-mesh): 36 s on 16 vCPUs (AMD EPYC).", "Together these used 33 vCPU-minutes."]}}